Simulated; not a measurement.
{"formula": "CHF2KO4S2", "space_group": "P2_1/c", "property": "electronic permittivity and Born charges", "method": {"name": "HSE06 perturbation theory, with the ions held, on the structure from r²SCAN+rVV10", "program": "dft", "known_error": "In our tests of HSE06 on 19 crystals without moments, the electronic permittivity was typically 2% from the measured one, and at worst 35% too low, but no tested crystal was molecular or hydrogen-bonded."}, "notes": ["The indices and the reflectance, at normal incidence, hold well below the gap and above the vibrations, and the polarisability is by Clausius and Mossotti's relation. A single permittivity is a mean over directions, and the single index and the reflectance follow from the mean electronic permittivity. The principal indices are listed lowest first, and the birefringence is their spread.", "Tensors have x along a and y in the plane of a and b, and a Born tensor is that of the atom at its site's listed position, with a row for each direction of the field. An element's sites are numbered in the structure's order.", "The structure's stability wasn't tested in HSE06.", "The remaining notes are on the crystal's structure and ground state.", "The gap in r²SCAN+rVV10 is typically 20 to 30% too narrow, by our tests."], "caution": "The crystal's structure or ground state is in some doubt; see the notes after the results.", "structure": {"cell": {"a": 5.441, "b": 14.097, "c": 7.778, "beta": 95.03}, "sites": [["K", "4e", 0.2361, 0.2037, 0.356], ["H", "4e", 0.4331, 0.0989, 0.7619], ["C", "4e", 0.377, 0.6204, 0.7079], ["S", "4e", 0.1921, 0.5992, 0.8607], ["S", "4e", 0.2866, 0.6292, 0.4994], ["O", "4e", 0.0539, 0.1355, 0.6747], ["O", "4e", 0.0467, 0.6705, 0.4631], ["O", "4e", 0.3188, 0.6145, 0.028], ["O", "4e", 0.4901, 0.664, 0.4119], ["F", "4e", 0.1467, 0.0143, 0.3587], ["F", "4e", 0.2476, 0.5238, 0.4264]], "relaxed_in": "r²SCAN+rVV10", "starting_structure": "a measured one from the Crystallography Open Database"}, "values": {"electronic_permittivity": 2.3, "refractive_index": 1.52, "principal_refractive_indices": [1.458, 1.506, 1.586], "birefringence": 0.128, "reflectance_below_the_gap": 0.042, "electronic_polarisability_Å3_per_formula_unit": 10.7, "electronic_permittivity_tensor": [[2.29, 0, -0.08], [0, 2.13, 0], [-0.08, 0, 2.49]], "born_charges_e": [{"site": "K", "mean": 1.31, "tensor": [[1.35, -0.07, -0.02], [-0.03, 1.31, 0.06], [0, -0.04, 1.25]]}, {"site": "H", "mean": 0.24, "tensor": [[0.43, -0.03, 0.13], [0.01, 0.28, -0.07], [0.09, -0.08, 0]]}, {"site": "C", "mean": -1.23, "tensor": [[-1.0, -0.05, 0.3], [-0.12, -0.81, 0.13], [0.28, 0.15, -1.88]]}, {"site": "S1", "mean": 3.25, "tensor": [[3.1, 0.16, -0.24], [0.24, 3.0, -0.2], [-0.84, -0.42, 3.64]]}, {"site": "S2", "mean": 3.2, "tensor": [[2.75, -0.06, -0.35], [-0.04, 2.87, -0.02], [0.3, 0.19, 3.96]]}, {"site": "O1", "mean": -1.21, "tensor": [[-1.84, -0.25, -0.09], [-0.31, -0.86, -0.07], [0.19, -0.01, -0.92]]}, {"site": "O2", "mean": -1.14, "tensor": [[-1.42, 0.31, -0.2], [0.41, -0.91, 0.16], [-0.4, 0.15, -1.09]]}, {"site": "O3", "mean": -1.19, "tensor": [[-0.94, -0.06, -0.18], [-0.1, -0.76, -0.1], [-0.27, -0.03, -1.87]]}, {"site": "O4", "mean": -1.23, "tensor": [[-1.4, -0.24, 0.48], [-0.32, -0.88, 0.26], [0.54, 0.2, -1.42]]}, {"site": "F1", "mean": -1.03, "tensor": [[-0.58, 0.36, 0.11], [0.27, -1.82, -0.1], [0.24, -0.42, -0.68]]}, {"site": "F2", "mean": -0.96, "tensor": [[-0.45, 0, 0.04], [-0.09, -1.43, -0.43], [-0.13, -0.73, -1.0]]}]}, "ground_state": {"method": "r²SCAN+rVV10", "program": "dft", "energy_above_hull_meV_per_atom": 287, "magnetic_order": "none"}, "notes_on_the_results": {"notes": ["The remaining notes are on the crystal's structure and ground state.", "Its volume ends 6% smaller than in the measured structure from which it began."]}, "run_times": {"this_property": ["HSE06 single point (44 atoms, 6 k-points): 34 s on 16 vCPUs (Intel Xeon).", "HSE06 DFPT permittivity and Born charges with their ground state (44 atoms, 6 k-points, further k-points of its own for the field's response): 98 s on 32 vCPUs (Intel Xeon).", "Together these used 61 vCPU-minutes."]}}